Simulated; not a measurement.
{"formula": "SrNi2Pt", "space_group": "R-3m", "property": "Bader charges", "method": {"name": "r²SCAN, with Bader's analysis of the density", "program": "our DFT code", "known_error": "In our tests on over 100 crystals, our DFT code's and VASP's mean charges of an element differed by 0.01 e in the median, and by about 0.3 e at most, in perchlorates, where our DFT code's match a calculation with all the electrons."}, "notes": ["A Bader charge is not an oxidation state: in a salt it's usually smaller, and in an alloy it also counts how the atoms share the space.", "Our own script averages the atoms' charges, and gives any maximum of the density on a bond between two like atoms of a non-metal or metalloid to those atoms.", "Electrons between the atoms, as in an electride, count as an atom's unless the density has a maximum there.", "The values leave out spin–orbit coupling."], "values": {"mean_charges_e": {"Sr": 1.4, "Ni": -0.17, "Pt": -1.05}, "mean_basin_volumes_Å3": {"Sr": 19.8, "Ni": 15.7, "Pt": 26.5}}, "structure": {"cell": {"a": 4.215, "c": 15.156}, "sites": [["Sr", "3a", 0, 0, 0], ["Ni", "6c", 0, 0, 0.1847], ["Pt", "3b", 0, 0, 0.5]], "relaxed_in": "r²SCAN", "starting_structure": "a calculated one from the Alexandria database"}, "ground_state": {"method": "r²SCAN", "program": "our DFT code", "energy_above_hull_meV_per_atom": 114, "magnetic_order": "none"}, "run_times": {"this_property": ["Our DFT code, r²SCAN single point with Bader charges (4 atoms, 3,125 k-points): 40 s on 4 vCPUs (Intel Xeon)."]}}